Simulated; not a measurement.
{"step": "Mo((CH3)3CN)2(N(CH3)2)(NH)* → Mo((CH3)3CN)2(N(CH3)2)N* + H*", "face": "β-Mo₂N(001)", "about": "Part of a network of reactions for the thermal atomic layer deposition of Mo2N on itself. The slab was cut from the crystal at rev-vdW-DF2's lattice (a = 4.244, c = 7.987 Å), and is 10.3 Å thick, with its lowest 67% of atoms held and Mo and N outermost. In rev-vdW-DF2 it had the lowest surface energy of 12 endings with the film's own formula, of 8 low-index faces that aren't polar, each in its smallest cell. In rev-vdW-DF2's tests of this slab with Cl, CO and an adatom, a finer k-mesh than the energies' moved an energy of adsorption by up to 0.03 eV (1.3%), a wider cell (where the site was the same) by 0.01 eV (0.4%), and more held layers by 0.01 eV (0.6%), where the percentages are of those energies' mean size. In rev-vdW-DF2 3.5% of the bulk crystal's phonon modes are imaginary, down to 125i cm⁻¹, so it may distort, though this slab didn't. By that functional's static energies this ending would take up more N wherever the film is stable, so a lone fragment here binds to a face that would probably be partly covered. Vibrations are taken on a rigid slab, so by the reduced mass the stretch of a bond to one of its N, other than H's, can be a quarter or more too low. The film is taken to be this form of the crystal, though it may grow in another, or be amorphous.", "method": "Plane-wave PAW DFT in our DFT code. rev-vdW-DF2 made the structures and vibrations, from starts that learned potentials proposed, and r²SCAN+rVV10, optB88-vdW and RPBE are single points on those structures. optB88-vdW is close kin to rev-vdW-DF2, so their agreement shows little, and RPBE has no dispersion, so it binds large fragments too weakly. A star marks what is adsorbed. Each fragment is alone in its cell on a clean face, where a film that grows is crowded and rough. Energies are electronic, with no zero-point energy unless they say so. The slab is Mo108N54, with its lowest 108 atoms held, in a cell of 1.62 nm² by 30 Å, with a dipole correction. Its k-mesh is 2×2 shifted for structures and 2×2 shifted for energies, which are extrapolated from a Gaussian smearing of 0.2 eV. Each energy had a search for lower electronic states. rev-vdW-DF2's also tested for a magnet, and the other methods have spin only where it found one. Wavenumbers are with the slab held still, so by the reduced mass the stretch of a bond to one of its atoms is too low, by up to about half where that atom is much the lighter. Reactants and products are each at their lowest found, and apart, from runs that aren't among those timed here. Atoms count as bonded within 1.22 times the sum of their covalent radii plus 0.1 Å, and hollows of different stacking aren't told apart.", "search": "The learned potential PET-MAD began 18 scans and 40 guesses with the bonds half made, and refined the lowest, which it also tried at 24 other places. Another learned potential climbed from 32 copies of the lowest tops. DFT tried 2 of the lowest paths, and a lower one may exist. Moves between sites and conformers are taken to be faster than the step. One calculator jumped between all these structures, which is the likely cause of any warning on its trajectory's energy.", "known_errors": ["Against 15 barriers of small molecules on Ru, Rh, Ir and NiAl, derived from measurements (three are those of functionals that match molecular beams, one of them RPBE), the mean absolute error was 0.41 eV (46% of the mean size) in rev-vdW-DF2, 0.50 (55%) in r²SCAN+rVV10, 0.35 (39%) in optB88-vdW and 0.16 (18%) in RPBE. On average rev-vdW-DF2 put the 7 from the gas 0.56 eV (77%) too low, the 5 splittings on the surface 0.29 eV (31%) too low and the 3 recombinations 0.28 eV (22%) too high. In rev-vdW-DF2, 29 differences between them of over 0.2 eV (0.87 on average) were 58% off, and 86% had the right sign. So rev-vdW-DF2 missed our pass mark (0.2 eV and 25%, with differences under 50% off and 85% right in sign). RPBE met it. Trends between faces are barely tested. No measured case had a halogen, a precursor or a large ligand, or was on Mo or a silicide.", "In all 26 whole reactions that were checked against tabulated enthalpies (of metal halides, carbonyls and RuO₄), all four methods put the way from the gaseous precursor to the film too far uphill, by a mean 1.6 to 1.9 eV a molecule (47% to 57% of the mean size). Their spread doesn't show this error, and how it's shared among the steps is unknown.", "A random 162 steps were searched again on PET-MAD alone, about three times as hard and from another seed. In rev-vdW-DF2 its top was over 0.1 eV lower (about 14% of a typical barrier) in 24, and that much higher in 11. Only 10 of the lower ones were converged saddles that lead to the products, and those were at most 0.5 eV lower.", "As a test of the program alone, VASP made r²SCAN+rVV10 single points on the same structures for 1099 steps of smaller fragments without spin. Its barriers differed from our DFT code's by a mean 0.004 eV (0.6% of their mean size), and by at most 0.03."], "outcome": "The top is a saddle that was converged on DFT's forces, with a negative curvature along its mode. DFT relaxations from its two sides gave the structures before and after it. Those could stop at 0.05 eV/Å, so either may be a shelf and no true minimum.", "top_above_the_reactants_eV": {"rev-vdW-DF2": 1.24, "r²SCAN+rVV10": 1.28, "optB88-vdW": 1.27, "RPBE": 1.26, "range": "0.04 eV, 3% of their mean size (0.04 eV without RPBE)"}, "reaction_energy_eV": {"rev-vdW-DF2": 0.12, "r²SCAN+rVV10": 0.12, "optB88-vdW": 0.14, "RPBE": 0.13, "range": "0.02 eV, 16% of their mean size (0.02 eV without RPBE)", "signs": "agree"}, "rates": {"about": "By transition-state theory, at kT/h over the highest in free energy of the top and the two sides, with no tunnelling, diffusion or count of equivalent paths. Where two fragments meet, a constant is per site, and is to be multiplied by both coverages. The adsorbate's atoms vibrate harmonically on a rigid slab, with imaginary modes and those under 50 cm⁻¹ raised to that, which understates the entropy of what is loosely bound.", "°C": [200, 300, 400], "forward": {"rev-vdW-DF2_zero_point_change_to_the_top_eV": -0.17, "rev-vdW-DF2_prefactor_over_the_top_at_300_°C_per_s": "8.3e+12", "log10_rate_constant_per_s": {"rev-vdW-DF2": [1.5, 3.5, 5.0], "r²SCAN+rVV10": [1.0, 3.1, 4.6], "optB88-vdW": [1.2, 3.3, 4.7], "RPBE": [1.2, 3.3, 4.8], "range": [0.5, 0.4, 0.4], "range_without_RPBE": [0.5, 0.4, 0.4]}}, "backward": {"rev-vdW-DF2_zero_point_change_to_the_top_eV": -0.01, "rev-vdW-DF2_prefactor_over_the_top_at_300_°C_per_s": "9.3e+12", "log10_rate_constant_per_s": {"rev-vdW-DF2": [1.1, 3.2, 4.7], "r²SCAN+rVV10": [0.6, 2.8, 4.3], "optB88-vdW": [1.0, 3.1, 4.6], "RPBE": [0.9, 3.0, 4.6], "range": [0.5, 0.4, 0.4], "range_without_RPBE": [0.5, 0.4, 0.4]}}}, "in_rev-vdW-DF2": {"apart": {"Mo((CH3)3CN)2(N(CH3)2)(NH)*": "Mo to 4 Mo; N to 1 Mo (×4)", "Mo((CH3)3CN)2(N(CH3)2)N*": "Mo to 4 Mo; N to 1 Mo (×4)", "H*": "H to 4 Mo"}, "along_the_path": {"before": {"eV_against_the_top_on_the_structures_mesh": -1.25, "parting_N39–H40_Å": 1.02, "bonded": "Mo to 4 Mo; N to 1 Mo (×4)"}, "top": {"eV_against_the_top_on_the_structures_mesh": 0.0, "parting_N39–H40_Å": 1.46, "bonded": "Mo to 4 Mo; N to 1 Mo (×4); H to 1 Mo"}, "after": {"eV_against_the_top_on_the_structures_mesh": -1.06, "parting_N39–H40_Å": 2.94, "bonded": "Mo to 4 Mo; N to 1 Mo (×4); H to 5 Mo"}}, "at_the_top": {"bonds_to_the_slab_Å": {"Mo1–Mo(s)": [2.71, 2.73, 2.74, 2.98], "N15–Mo(s)": [1.95], "N29–Mo(s)": [1.94], "N34–Mo(s)": [2.2], "N39–Mo(s)": [1.97], "H40–Mo(s)": [1.9]}, "own_bonds_Å": {"C2–C6": 1.54, "C6–C7": 1.54, "C6–C11": 1.54, "Mo1–N15": 2.03, "C6–N15": 1.47, "C16–C20": 1.54, "C20–C21": 1.54, "C20–C25": 1.54, "Mo1–N29": 2.04, "C20–N29": 1.47, "Mo1–N34": 2.33, "C30–N34": 1.47, "N34–C35": 1.46, "Mo1–N39": 1.89}, "bader_charge_e": -1.75, "bader_charges_e": {"Mo1": 1.41, "C2": 0.01, "C6": 0.38, "C7": 0.02, "C11": 0.01, "N15": -1.12, "C16": 0.01, "C20": 0.38, "C21": 0.01, "C25": 0.01, "N29": -1.12, "C30": 0.31, "N34": -1.08, "C35": 0.31, "N39": -1.02}, "work_function_eV": {"clean": 4.16, "with_it": 3.53}, "d_band_centre_of_the_bonded_atoms_when_clean_eV": -0.31, "largest_move_of_a_slab_atom_Å": 0.24, "wavenumbers_cm-1": "1408i 59 67 71 76 83 93 127 132 153 156 197 212 217 225 233 236 240 251 264 270 278 282 291 293 304 333 340 344 351 358 366 377 385 405 413 489 496 508 532 537 582 603 607 651 767 771 871 872 890 891 912 914 916 963 978 984 990 1007 1010 1011 1048 1093 1115 1150 1156 1179 1180 1186 1189 1192 1240 1282 1286 1321 1324 1344 1348 1351 1368 1401 1403 1405 1411 1413 1420 1422 1424 1425 1432 1434 1439 1442 1448 1448 1455 2699 2713 2763 2764 2870 2872 2884 2886 2928 2931 2961 2962 2966 2968 2997 2999 2999 3003 3015 3016 3018 3019 3079 3083", "structure_Å": "Mo1 0.00 0.00 1.71; C2 -0.81 4.04 3.13; H3 -0.48 4.77 3.88; H4 -1.79 3.66 3.44; H5 -0.93 4.57 2.17; C6 0.22 2.91 2.97; C7 1.60 3.53 2.72; H8 1.96 4.10 3.60; H9 2.34 2.76 2.47; H10 1.53 4.28 1.89; C11 0.29 2.08 4.27; H12 0.50 2.73 5.14; H13 1.09 1.33 4.20; H14 -0.67 1.57 4.45; N15 -0.12 2.02 1.86; C16 -0.82 -4.06 3.11; H17 -1.80 -3.67 3.43; H18 -0.95 -4.58 2.15; H19 -0.48 -4.79 3.86; C20 0.22 -2.93 2.96; C21 0.30 -2.11 4.26; H22 1.11 -1.37 4.19; H23 -0.65 -1.60 4.45; H24 0.51 -2.76 5.12; C25 1.60 -3.56 2.69; H26 1.96 -4.14 3.55; H27 2.34 -2.79 2.43; H28 1.50 -4.30 1.86; N29 -0.13 -2.03 1.85; C30 -2.99 1.18 2.52; H31 -2.48 2.09 2.22; H32 -3.00 1.13 3.63; H33 -4.06 1.22 2.20; N34 -2.32 0.00 1.96; C35 -3.00 -1.17 2.51; H36 -2.49 -2.09 2.21; H37 -4.07 -1.21 2.18; H38 -3.02 -1.13 3.62; N39 1.89 -0.02 1.80; H40 3.12 -0.56 1.21; Mo(s) 1.95 0.00 -0.17; Mo(s) -2.25 0.01 -0.24; Mo(s) -0.19 -2.05 -0.08; Mo(s) -0.15 2.06 -0.09"}}, "notes": ["Whatever has over nine atoms other than H is in a wider cell than the rest. Each energy is taken against its own cell's clean slab."], "doubts": ["Some of these results are doubtful; see the notes after them."], "notes_on_the_results": {"doubts": ["Mo((CH3)3CN)2(N(CH3)2)(NH)* had the program's warning on its electronic state: density in vacuum.", "Mo((CH3)3CN)2(N(CH3)2)N* had the program's warning on its electronic state: density in vacuum."]}, "run_times": ["a search for a fragment's poses with the learned potential PET-MAD (202 atoms): 3,079 s on 16 vCPUs (Intel Xeon).", "a search for a step's saddles with the learned potential PET-MAD (202 atoms): 2,942 s on 16 vCPUs (Intel Xeon).", "rev-vdW-DF2 search for a saddle and its ends in our DFT code, with the learned potential PET-MAD choosing the steps (202 atoms): 9,318 s on 16 vCPUs (Intel Xeon).", "rev-vdW-DF2 relaxation of a slab in our DFT code (162 atoms): 446 s on 16 vCPUs (Intel Xeon).", "rev-vdW-DF2 single point on a slab in our DFT code, with a search for lower electronic states, 3 runs (162 to 202 atoms): 199 to 1,575 s each on 16 vCPUs (AMD EPYC, Intel Xeon).", "r²SCAN+rVV10 single point on a slab in our DFT code, with a search for lower electronic states, 2 runs (162 to 202 atoms): 519 to 1,278 s each on 16 vCPUs (Intel Xeon).", "optB88-vdW single point on a slab in our DFT code, with a search for lower electronic states, 2 runs (162 to 202 atoms): 121 to 165 s each on 16 vCPUs (AMD EPYC).", "RPBE single point on a slab in our DFT code, with a search for lower electronic states, 2 runs (162 to 202 atoms): 101 to 265 s each on 16 vCPUs (Intel Xeon).", "searches for saddles and their ends with a learned potential, and not DFT (202 atoms): 26 s on one shared H100.", "rev-vdW-DF2 force constants of an adsorbate by finite differences in our DFT code, 7 runs (202 atoms): 1,823 to 7,747 s each on 16 vCPUs (AMD EPYC, Intel Xeon)."]}